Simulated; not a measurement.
{"formula": "C19H13ClN2O2", "space_group": "P-1", "property": "refractive index and optical absorption", "method": {"name": "r²SCAN+rVV10 by independent particles, moved to HSE06's gap, without excitons, local fields, phonons or spin–orbit coupling", "program": "dft", "known_error": "In our tests on three crystals of molecules or rare-gas atoms the refractive index was 6 to 9% too high, partly because their relaxed cells are denser than the measured ones."}, "notes": ["Local fields, which are strong in a molecule or a molecular ion, would lower the index most along its bonds, and can halve the birefringence, though they hardly changed a carbonate's.", "The onsets rest on HSE06's gap, which is too narrow in such crystals, and leave out excitons, which lower a real edge and so take back much of that error, or reverse it. In our two tests, that gap lay 0.3 and 0.4 eV above the measured edge of absorption.", "Coordinates of k are in the reciprocal axes of the conventional cell."], "caution": "Some of these results are doubtful; see the notes after them.", "values": {"refractive_index_at_long_wavelengths": 1.84, "electronic_permittivity": 3.4, "refractive_index_at_589_nm": 2.0, "refractive_index_at_589_nm_by_polarisation": {"at 36° from b": 1.91, "at 36° from c": 1.99, "at 25° from a": 2.11}, "birefringence_at_long_wavelengths": 0.14, "birefringence_at_589_nm": 0.206, "abbe_number": null, "onset_of_direct_absorption_at_1_per_μm_eV": 2.12, "onset_above_band_gap_eV": 0.06, "onset_of_direct_absorption_at_10_per_μm_eV": 3.93, "direct_absorption_at_589_nm_per_μm": 0, "efficiency_of_an_ideal_solar_cell_0.5_μm_thick_by_direct_absorption_percent": 11.0}, "structure": {"cell": {"a": 5.757, "b": 9.684, "c": 14.017, "alpha": 94.95, "beta": 97.11, "gamma": 99.18}, "sites": [["C", "2i", 0.0321, 0.1846, 0.4805], ["C", "2i", 0.0377, 0.6694, 0.3661], ["C", "2i", 0.0724, 0.3113, 0.5525], ["C", "2i", 0.0974, 0.319, 0.1258], ["C", "2i", 0.0809, 0.773, 0.0638], ["C", "2i", 0.1166, 0.1787, 0.981], ["C", "2i", 0.1463, 0.378, 0.2281], ["C", "2i", 0.0989, 0.6317, 0.919], ["C", "2i", 0.1926, 0.9089, 0.332], ["C", "2i", 0.2094, 0.2244, 0.0771], ["C", "2i", 0.1796, 0.5349, 0.8473], ["C", "2i", 0.1922, 0.6764, 0.0145], ["C", "2i", 0.2132, 0.766, 0.3277], ["C", "2i", 0.2268, 0.438, 0.5451], ["C", "2i", 0.2126, 0.5332, 0.6211], ["C", "2i", 0.3569, 1.0071, 0.2985], ["C", "2i", 0.4064, 0.724, 0.288], ["C", "2i", 0.43, 0.1792, 0.7476], ["C", "2i", 0.4567, 0.0389, 0.7418], ["H", "2i", 0.0619, 0.2159, 0.4094], ["H", "2i", 0.042, 0.9429, 0.3603], ["H", "2i", 0.1558, 0.1132, 0.4995], ["H", "2i", 0.1487, 0.8115, 0.1385], ["H", "2i", 0.1481, 0.8747, 0.5253], ["H", "2i", 0.1972, 0.1035, 0.9402], ["H", "2i", 0.3618, 0.1869, 0.1128], ["H", "2i", 0.3242, 0.4577, 0.4853], ["H", "2i", 0.3378, 0.1169, 0.3016], ["H", "2i", 0.3004, 0.6399, 0.6433], ["H", "2i", 0.345, 0.6382, 0.0494], ["H", "2i", 0.2835, 0.2139, 0.7787], ["H", "2i", 0.4353, 0.6162, 0.2867], ["O", "2i", 0.2849, 0.3527, 0.2935], ["O", "2i", 0.3471, 0.4741, 0.854], ["N", "2i", 0.015, 0.5279, 0.7622], ["N", "2i", 0.0491, 0.4691, 0.6741], ["Cl", "2i", 0.2548, 0.9172, 0.7885]], "relaxed_in": "r²SCAN+rVV10", "starting_structure": "a measured one from the Crystallography Open Database"}, "ground_state": {"method": "r²SCAN+rVV10", "program": "dft", "energy_above_hull_meV_per_atom": 276, "magnetic_order": "none"}, "notes_on_the_results": {"notes": ["Every transition is moved up by 0.73 eV, which makes the least direct gap 2.11 eV, as in HSE06. The band gap in HSE06 is 2.07 eV, and without phonons nothing is absorbed between the two.", "The transition across r²SCAN+rVV10's least direct gap, at the zone-boundary point k = (0.5, 0, −0.5), is forbidden or nearly so: its Kane energy 2|p|²/m is under 0.01 eV. The first transition at that point whose mean Kane energy is 1 eV or more lies 1.84 eV higher.", "Some polarisation reaches 1 per μm at 2.11 eV, but from 2.61 to 3.26 eV none does, and only at 3.99 eV do they all. The first polarisation lies at 33° from a and the last at 34° from b, 83° apart. In between, the strongest absorption falls back to 0.00 per μm, at 2.75 eV.", "Up to 9 eV, the mean ε₂, smoothed by 0.1 eV, has 6 peaks, of which the lowest in energy and the most prominent are 0.40 at 2.3 eV, 3.6 at 4.0 eV, 2.8 at 5.2 eV and 4.4 at 5.8 eV.", "The mean index doesn't rise from 656 nm to 486, where it is 1.92 and 1.87, so it has no Abbe number.", "Sunlight (AM1.5G) offers 13.1 mA/cm² above the band gap of 2.07 eV, of which a film 500 nm thick on a mirror, with no reflection at its front, absorbs 6.8. With only the radiative loss of a perfect absorber with that gap, a film's efficiency would be 11.0%.", "A weaker band lies below the main absorption, and the onset at 1 per μm may be either's.", "The remaining notes are on the crystal's structure and ground state.", "Its volume ends 7% smaller than in the measured structure from which it began. The calculation leaves out thermal and zero-point expansion.", "In our tests on crystals of molecules, so narrow a gap in r²SCAN+rVV10 was typically 25 to 40% narrower than HSE06's, which may itself be too narrow."]}, "run_times": {"this_property": ["HSE06 single point with band energies (74 atoms, 12 k-points, bands at 5 k-points): 54 s on 32 vCPUs (Intel Xeon).", "r²SCAN+rVV10 single point with independent-particle optics (74 atoms, 30 k-points, 300 bands, k·p interpolation between the k-points): 1.9 min on 16 vCPUs (Intel Xeon).", "r²SCAN+rVV10 single point with independent-particle optics (74 atoms, 30 k-points, 1 k-point for the optics, 89 empty bands): 56 s on 16 vCPUs (Intel Xeon).", "Together these used 74 vCPU-minutes."]}}